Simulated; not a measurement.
{"formula": "CuTa2O6", "space_group": "Immm", "property": "refractive index and optical absorption", "method": {"name": "r²SCAN by independent particles, moved to HSE06's gap, without excitons, local fields, phonons or spin–orbit coupling", "program": "dft", "known_error": "We have no test on magnets, and in our tests on 54 other crystals with direct gaps over 1.2 eV, it missed the refractive index measured below the gap by 3% on average."}, "notes": ["The onsets share the error of HSE06's gap. In our tests on nine magnetic oxides of copper, HSE06's gap was always wider than the measured one, by 1.4 eV on average.", "The remaining notes are on the crystal's structure and ground state.", "r²SCAN can choose the wrong magnetic order, or give one to a crystal that really has none."], "caution": "Some of these results are doubtful; see the notes after them.", "structure": {"cell": {"a": 7.452, "b": 7.548, "c": 7.563}, "sites": [["Cu", "2a", 0, 0, 0], ["Cu", "2c", 0.5, 0.5, 0], ["Ta", "8k", 0.25, 0.25, 0.25], ["O", "8l", 0, 0.3039, 0.206], ["O", "8m", 0.1922, 0, 0.1775], ["O", "8n", 0.313, 0.316, 0]], "relaxed_in": "r²SCAN", "starting_structure": "a calculated one from the Materials Project"}, "values": {"refractive_index_at_long_wavelengths": 2.16, "electronic_permittivity": 4.67, "refractive_index_at_589_nm": 2.23, "refractive_index_at_589_nm_by_polarisation": {"along a": 2.37, "along b": 2.14, "along c": 2.15}, "birefringence_at_long_wavelengths": 0.21, "birefringence_at_589_nm": 0.232, "abbe_number": 24, "onset_of_direct_absorption_at_1_per_μm_eV": 3.73, "onset_above_band_gap_eV": 0.38, "onset_of_direct_absorption_at_10_per_μm_eV": 3.85, "direct_absorption_at_589_nm_per_μm": 0, "efficiency_of_an_ideal_solar_cell_0.5_μm_thick_by_direct_absorption_percent": 0.5}, "ground_state": {"method": "r²SCAN", "program": "dft", "energy_above_hull_meV_per_atom": 20, "magnetic_order": "antiferromagnetic"}, "notes_on_the_results": {"notes": ["Every transition is moved up by 2.11 eV, which makes the least direct gap 3.58 eV, as in HSE06. The band gap in HSE06 is 3.35 eV, and without phonons nothing is absorbed between the two.", "The transition across r²SCAN's least direct gap is forbidden or nearly so: its Kane energy 2|p|²/m is under 0.01 eV. The first transition at that point whose mean Kane energy is 1 eV or more lies 1.72 eV higher.", "The polarisations' onsets lie close together: their spread, from where one reaches 1 per μm to where all do, is 0.06 eV.", "Up to 11 eV, the mean ε₂, smoothed by 0.1 eV, has peaks of 1.7 at 3.9 eV, 1.9 at 4.9 eV and 6.2 at 6.9 eV.", "The shift exceeds the gap that it corrects, so the strength of the absorption near the edge is uncertain. Where that absorption is strong, the index is uncertain too, even at long wavelengths. In a magnet one shift for all transitions is crude, and those within an ion's own shell, which colour many such crystals, are missing.", "The remaining notes are on the crystal's structure and ground state.", "Another structure of this formula, one from OQMD in space group Pmmm, lies 17 meV per atom below the crystal.", "Without a U, the gap in r²SCAN of a compound with moments on an open d shell can be several times too narrow."]}, "run_times": {"this_property": ["HSE06 single point with band energies (36 atoms, 3×3×3 k-mesh, bands at 7 k-points, spin-polarised): 72 s on 32 vCPUs (AMD EPYC).", "r²SCAN single point with independent-particle optics (36 atoms, 96 k-points, 48-point k-mesh for the optics, 299 bands, k·p interpolation between the k-points, spin-polarised): 2.6 min on 16 vCPUs (AMD EPYC).", "r²SCAN single point with independent-particle optics (36 atoms, 96 k-points, 1 k-point for the optics, 85 empty bands, spin-polarised): 45 s on 16 vCPUs (AMD EPYC).", "Together these used 92 vCPU-minutes."]}}